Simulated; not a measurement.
{"formula": "RhPd2Pt9", "space_group": "P4/mmm", "property": "magnetic ground state among collinear orders", "method": {"name": "r²SCAN", "program": "dft", "known_error": "On metals with no moment on V to Ni or in an f shell in our tests, it told rightly whether a magnet has a net moment or is an antiferromagnet in 4 of 7, gave moments to 7 of 18 that have no magnetic order, and made weak magnets' moments several times too large. Its competing phases and elements may have used any of our builds. Put on one zero, their energies agreed within 0.13 meV per atom in nine of ten, but about one magnetic run in fifty ended in another state."}, "notes": ["The moments are spins alone, and a site's is that within a sphere whose radius is about 0.4 of its atom's shortest bond.", "A label such as Pt1 counts that element's sites, in the structure's order.", "The values with spin–orbit coupling rest on a further run, with no atom moved and the spins started along c. All the others leave it out.", "The magnetic orders were compared without spin–orbit coupling, which is strong on Rh, and can change which is lowest.", "r²SCAN can give a metal moments that are too large, or that the real one lacks, and can choose the wrong order."], "caution": "Some of these results are doubtful; see the notes after them.", "values": {"magnetic_order": "antiferromagnetic", "kind_of_order_is_decided_in_this_method": false, "net_moment_μB_per_formula_unit": 0.0, "site_moments_μB": {"Rh": [1.09, -1.09], "Pd": [0.15, -0.15], "Pt1": [0.39, -0.39], "Pt3": [0.23, -0.23], "Pt4": [0.35, -0.35]}, "with_spin_orbit": {"sizes_of_spin_moments_μB": {"Rh": 0.76, "Pd": 0.06, "Pt": {"from": 0.0, "to": 0.25}}}, "without_it_on_the_same_k_points": {"sizes_of_spin_moments_μB": {"Rh": 1.15, "Pd": 0.17, "Pt": {"from": 0.0, "to": 0.42}}}, "list_of_orders": [{"order": "parallel spins", "energy_meV_per_magnetic_atom": 0}, {"order": "the ground state's order (spins opposed in none of the Rh–Rh pairs at 3.92 Å and all of the Pt4–Pt4 pairs at 7.92 Å)", "energy_meV_per_magnetic_atom": 30}, {"order": "no moments", "energy_meV_per_magnetic_atom": 36}]}, "structure": {"cell": {"a": 3.922, "c": 11.808}, "sites": [["Rh", "1a", 0, 0, 0], ["Pd", "2g", 0, 0, 0.3323], ["Pt", "1c", 0.5, 0.5, 0], ["Pt", "2e", 0, 0.5, 0.5], ["Pt", "2h", 0.5, 0.5, 0.3326], ["Pt", "4i", 0, 0.5, 0.1646]], "relaxed_in": "r²SCAN", "starting_structure": "a calculated one from the Alexandria database"}, "ground_state": {"method": "r²SCAN", "program": "dft", "energy_above_hull_meV_per_atom": 4}, "notes_on_the_results": {"notes": ["By their coarse meshes of k-points, the list's energies can be several meV off.", "The magnetic order is undecided, since the lowest states are too close to rank with confidence. One of them has a net moment of 4.3 μB per formula unit, and the values are for another. Spins are parallel out to 11.77 Å, and opposed in all of the Rh–Rh pairs at 11.81 Å and in none at 12.40 Å. The spins form alternating (001) layers, 11.8 Å apart.", "This is the lowest state found from 21 collinear starts. The list's distances and energies, per Rh, are from rougher runs with fewer k-points, on the structure relaxed from parallel spins. With the full k-points, and relaxed only where that promised a gain, this state lies 2.3 meV per Rh below parallel spins. Relaxing this order promised next to no gain, so its structure is the one to which the parallel start relaxed. The list leaves out further states, from +89 up."]}}